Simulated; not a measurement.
{"formula": "CaUMo4O16", "space_group": "P2/c", "property": "electric field gradients and quadrupole couplings", "method": {"name": "r²SCAN", "program": "dft", "known_error": "In our tests on 74 crystals, 83 quadrupole couplings of various elements lay typically 10% from the measured ones, and within 25% four times in five, though small ones can be far off."}, "notes": ["The gradients are for atoms at rest. Vzz is the tensor's principal value of largest size. A coupling is the size of eQVzz/h, for the isotope's tabulated quadrupole moment Q (Stone, IAEA, INDC(NDS)-0833, 2021). A site's number counts its element's sites in the structure's order. The gradients are calculated with harder PAW data than usual, which can change the gradients at elements other than U by about a tenth.", "Spin–orbit coupling is left out, which can move the gradients at and beside U. In our tests it moved some heavy elements' by next to nothing, and Bi's in Bi₂Se₃ by over half.", "The remaining notes are on the crystal's structure and ground state.", "Where empty 5f levels set the gap, that in r²SCAN can be far narrower than a hybrid functional's, and we haven't tested it against measurement.", "With spin–orbit coupling a gap in r²SCAN is usually too narrow, so it needn't be nearer the real one than the gap without."], "caution": "The crystal's structure or ground state is in some doubt; see the notes after the results.", "structure": {"cell": {"a": 8.24, "b": 6.687, "c": 14.043, "beta": 125.47}, "sites": [["Ca", "2e", 0, 0.2005, 0.25], ["U", "2f", 0.5, 0.2015, 0.25], ["Mo", "4g", 0.1998, 0.3297, 0.9036], ["Mo", "4g", 0.2972, 0.3302, 0.5927], ["O", "2e", 0, 0.5655, 0.25], ["O", "2f", 0.5, 0.5603, 0.25], ["O", "4g", 0.0949, 0.3443, 0.5979], ["O", "4g", 0.136, 0.0816, 0.8754], ["O", "4g", 0.1866, 0.3515, 0.4376], ["O", "4g", 0.2836, 0.2007, 0.2523], ["O", "4g", 0.3132, 0.3507, 0.0661], ["O", "4g", 0.371, 0.0783, 0.6277], ["O", "4g", 0.4065, 0.3477, 0.9026]], "relaxed_in": "r²SCAN", "starting_structure": "a measured one from the Crystallography Open Database"}, "values": {"sites": {"Ca": {"Vzz_1e21_V_per_m2": 0.61, "asymmetry": 0.24, "isotope": "43Ca", "quadrupole_coupling_size_MHz": 0.6, "highest_NQR_line_MHz": 0.128}, "U": {"Vzz_1e21_V_per_m2": 93.8, "asymmetry": 0.03, "Vzz_axis": "along a (towards a neighbouring O)"}, "Mo1": {"Vzz_1e21_V_per_m2": 10.1, "asymmetry": 0.63, "isotope": "95Mo", "quadrupole_coupling_size_MHz": 5.37, "highest_NQR_line_MHz": 1.51}, "Mo2": {"Vzz_1e21_V_per_m2": -11.5, "asymmetry": 0.76, "isotope": "95Mo", "quadrupole_coupling_size_MHz": 6.12, "highest_NQR_line_MHz": 1.68}, "O1": {"Vzz_1e21_V_per_m2": 7.08, "asymmetry": 0.15, "isotope": "17O", "quadrupole_coupling_size_MHz": 4.38, "highest_NQR_line_MHz": 1.31}, "O2": {"Vzz_1e21_V_per_m2": 6.48, "asymmetry": 0.61, "isotope": "17O", "quadrupole_coupling_size_MHz": 4.01, "highest_NQR_line_MHz": 1.13}, "O3": {"Vzz_1e21_V_per_m2": -2.03, "asymmetry": 0.23, "isotope": "17O", "quadrupole_coupling_size_MHz": 1.26, "highest_NQR_line_MHz": 0.373}, "O4": {"Vzz_1e21_V_per_m2": 3.58, "asymmetry": 0.48, "isotope": "17O", "quadrupole_coupling_size_MHz": 2.21, "highest_NQR_line_MHz": 0.638}, "O5": {"Vzz_1e21_V_per_m2": -3.55, "asymmetry": 0.42, "isotope": "17O", "quadrupole_coupling_size_MHz": 2.2, "highest_NQR_line_MHz": 0.639}, "O6": {"Vzz_1e21_V_per_m2": 1.89, "asymmetry": 0.08, "isotope": "17O", "quadrupole_coupling_size_MHz": 1.17, "highest_NQR_line_MHz": 0.35}, "O7": {"Vzz_1e21_V_per_m2": -4.59, "asymmetry": 0.65, "isotope": "17O", "quadrupole_coupling_size_MHz": 2.84, "highest_NQR_line_MHz": 0.796}, "O8": {"Vzz_1e21_V_per_m2": -3.18, "asymmetry": 0.16, "isotope": "17O", "quadrupole_coupling_size_MHz": 1.97, "highest_NQR_line_MHz": 0.587}, "O9": {"Vzz_1e21_V_per_m2": -2.66, "asymmetry": 0.06, "isotope": "17O", "quadrupole_coupling_size_MHz": 1.65, "highest_NQR_line_MHz": 0.494}}}, "ground_state": {"method": "r²SCAN", "program": "dft", "energy_above_hull_meV_per_atom": 0, "magnetic_order": "none"}, "notes_on_the_results": {"notes": ["The remaining notes are on the crystal's structure and ground state.", "The ground state's band edges weren't searched for again with spin–orbit coupling, so its gap with that may be too wide."]}, "run_times": {"this_property": ["r²SCAN single point with electric field gradients (44 atoms, 72 k-points, 800 eV cutoff): 96 s on 16 vCPUs (AMD EPYC)."]}}